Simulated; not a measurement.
{"formula": "BaFeC", "space_group": "P4/nmm", "property": "altermagnetism and spin splitting", "method": {"name": "r²SCAN+rVV10", "program": "dft", "known_error": "Its classing of a given order agreed with a second analysis for all 137 antiferromagnets in our tests, so it is as sure as the calculated order and structure."}, "notes": ["In the calculated order, spins are opposed in all of the Fe–Fe pairs at 2.53 Å and in none at 3.57 Å. The real crystal's pattern can be another.", "The remaining notes are on the crystal's structure and ground state.", "r²SCAN puts the magnetic metals Cr, Fe and Co too low in energy beside many of their compounds, so one that has been made can seem unstable, most of all where that element is among its competing phases.", "r²SCAN+rVV10 can give a metal moments that are too large, or that the real one lacks, and can choose the wrong order."], "values": {"is_altermagnet": false, "largest_spin_moment_within_a_sphere_μB": 1.55}, "structure": {"origin_choice": 2, "cell": {"a": 3.575, "c": 9.526}, "sites": [["Ba", "2c", 0.25, 0.25, 0.2828], ["Fe", "2a", 0.75, 0.25, 0], ["C", "2c", 0.25, 0.25, 0.9181]], "relaxed_in": "r²SCAN+rVV10", "starting_structure": "a calculated one from the Alexandria database"}, "ground_state": {"method": "r²SCAN+rVV10", "program": "dft", "energy_above_hull_meV_per_atom": 169, "magnetic_order": "antiferromagnetic"}, "notes_on_the_results": {"notes": ["It isn't an altermagnet, since an inversion takes one spin's atoms to the other's, which makes the two spins' bands the same at every k-point."]}}